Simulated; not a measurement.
{"material": "amorphous SiO₂/largely crystalline HfO₂ with an oxide layer of 50% La and 50% Nb, at 10.9×10¹⁴ cations/cm²", "family": "thinner and thicker dipole layers between amorphous silica and largely crystalline hafnia", "design": {"dopant": "La", "codopant": "Nb", "share": 50, "cations": 12}, "added_cations_1e14_per_cm2": {"La": 5.44, "Nb": 5.44}, "method": "Learned potentials made this structure. NEP89 quenched the two films, and PET-MAD relaxed them, and then, with every mass set to 25 u, melted the middle of the stack at 5000 K, held it at 3200 K for 4.5 ps, cooled it to 1400 K in 9 ps and then to 100 K, and relaxed it. r²SCAN at 500 eV (PAW, Γ point, dipole correction) then relaxed it for up to 12 steps, towards 0.12 eV/Å. Atoms tagged 0 stayed where the potentials put them, and those tagged 2 moved as one body. The undoped stacks' and crystalline oxides' values were calculated beforehand in the DFT code, with the same PAW files. A threshold shift is the vacuum step of a blank, which is the same stack with a layer of HfO₂, less this stack's. The blank's layer has as many cations as this one. What HSE06 adds to the blank is taken from a blank with eight. No cell was tested for whether bonds still join the silica to the hafnia.", "check_against_measurements": "At this dose the method failed its check. With La, Al and Y, mean shifts from the blank were 0.37 V off, where predicting no shift gives 0.29, though the three came out in the measured order. From the stack with no layer, which wasn't the check's zero, they were 0.20 V off. The measured values were interpolated or scaled from other doses, and the other elements and quantities are unchecked at this one. Measured with La alone, in other stacks: −55 mV for each 10¹⁴/cm² (Suarez-Segovia et al., IEEE Electron Device Letters), and −0.35 V from a cap of unknown dose (Sato et al., VLSI Symposium 2008). No measured shift was compared for Nb.", "limits": "There is no silicon channel, gate metal or fixed charge, and the layer was put at the interface by hand. The potentials have no explicit long-range electrostatics. PET-MAD's energies favour large dipoles more than r²SCAN's do, so it probably exaggerates differences between layers. The slab's free faces can set its gap. The melt's height is fixed by an assumed volume for each oxide, which the added thickness mostly repeats.", "note": "This is one small glass. Its step scatters from glass to glass by 0.6 to 1.2 V, depending on the layer, so only the mean of many is a prediction. A state's shares are as the DFT code divides it among the atoms, and another division would give other shares.", "zero_of_the_shifts": "The blank only adds HfO₂ to HfO₂, which should shift nothing, yet its vacuum step lies 0.41 ± 0.05 V from that of the stack with no layer, for an unknown cause. So the zero of these shifts is unsure by about that much, and those from the blank were mostly more negative than the measured ones.", "threshold_shift_of_all_cells_V": {"mean": -0.447, "standard_error": 0.075, "cells": 128, "mean_from_the_stack_with_no_layer": -0.037}, "r2SCAN": {"vacuum_step_hafnia_less_silica_eV": -0.792, "slab_gap_eV": 3.445, "highest_filled_state_shares": {"O": 0.95, "Si": 0.0, "Hf": 0.04, "La": 0.0, "Nb": 0.0}, "lowest_empty_state_shares": {"O": 0.3, "Si": 0.01, "Hf": 0.0, "La": 0.03, "Nb": 0.66}, "threshold_shift_V": -0.292, "largest_force_left_eV_per_angstrom": 0.113, "dopants": {"La": {"effective_coordination_number": 5.43, "oxygen_bond_angstrom": 2.421, "share_of_its_oxygens_on_Si": 0.21, "share_of_its_oxygens_on_Hf": 0.38}, "Nb": {"effective_coordination_number": 4.96, "oxygen_bond_angstrom": 1.942, "share_of_its_oxygens_on_Si": 0.12, "share_of_its_oxygens_on_Hf": 0.28}}, "Si_O_Si_bridges": 43, "oxygens_on_one_Si": 11, "O_O_bonds": 0}, "structure_from_the_learned_potentials": {"cell_angstrom": [10.5, 10.5, 31.0], "elements": "O O O Si O O Si O O Si Si Si O O Si Si O Si O Si O Si Si Si O O Si O Si O O O Si Si O O Si O O Si O O Si O O O O O O O O O O Si O Si Si O O Si O O O O O O O O Si O O O O O O O Hf Hf Hf Hf Hf Hf O Hf O Hf O O O O Hf O Hf O O O Hf O O Hf O O O O O O Hf Hf O O O O Hf Hf O O O O O O O O O O Hf O O O O O Hf Hf Hf Hf O Hf O Hf O O O O O Hf La O La O O O Nb O Nb O La O O O La O O O La O O Nb O O O Nb Nb O O Nb O La O O O O", "tags": "100100001000001110111101111100100010100001000010111100110001100001110101211222212111111212221122221122111111212121212111212221212211222212121221111111111111111111111111111111111111", "positions_angstrom": [[4.314, 1.698, 16.981], [1.394, 6.51, 7.351], [8.62, 4.161, 5.094], [0.789, 6.461, 10.942], [8.257, 10.079, 8.633], [5.277, 7.773, 5.566], [3.845, 8.242, 6.133], [9.301, 0.424, 6.532], [6.413, 10.112, 10.65], [4.896, 7.31, 8.844], [1.675, 0.043, 8.719], [8.517, 4.153, 8.222], [9.757, 8.275, 7.265], [2.667, 0.768, 7.682], [7.99, 10.16, 10.228], [8.034, 8.699, 15.11], [4.002, 2.135, 9.798], [6.628, 7.547, 6.419], [4.67, 7.848, 10.402], [3.112, 1.367, 10.909], [6.305, 1.782, 12.093], [9.035, 7.827, 12.15], [4.367, 3.67, 6.136], [5.665, 0.25, 11.964], [2.273, 2.29, 11.9], [10.429, 5.068, 11.208], [8.791, 5.024, 11.089], [0.174, 7.49, 12.124], [2.022, 5.938, 5.968], [6.277, 7.185, 7.986], [8.452, 1.15, 10.738], [3.202, 4.806, 6.002], [3.911, 0.792, 6.672], [8.727, 9.536, 7.183], [8.034, 3.668, 11.642], [3.847, 7.892, 7.737], [9.75, 0.452, 21.051], [3.892, 2.138, 5.714], [4.679, 3.568, 7.726], [0.535, 7.675, 8.072], [0.061, 2.708, 6.262], [9.145, 8.34, 16.225], [7.195, 4.681, 5.764], [7.486, 8.92, 6.352], [1.434, 8.998, 8.315], [0.747, 5.16, 5.252], [4.755, 5.522, 12.093], [3.81, 9.864, 5.891], [0.216, 7.07, 9.553], [7.753, 10.35, 15.326], [8.734, 8.949, 11.024], [6.519, 2.593, 9.552], [7.202, 4.192, 7.302], [10.064, 4.243, 5.913], [8.287, 6.39, 11.848], [4.053, 6.305, 10.894], [5.148, 2.332, 8.654], [7.341, 6.294, 5.703], [0.371, 0.977, 8.518], [7.342, 2.331, 10.95], [2.163, 0.221, 10.226], [2.702, 7.331, 5.379], [9.688, 4.899, 7.365], [8.979, 2.593, 8.338], [5.714, 4.137, 5.286], [2.38, 6.354, 11.086], [9.096, 9.527, 20.141], [8.334, 5.019, 9.551], [9.943, 1.676, 7.387], [3.217, 7.017, 18.362], [5.21, 1.019, 7.668], [5.833, 9.806, 13.251], [9.99, 0.864, 25.906], [2.916, 1.754, 21.782], [6.504, 0.072, 18.388], [1.241, 3.257, 23.89], [2.993, 4.674, 24.372], [1.24, 2.011, 25.478], [8.246, 7.256, 25.481], [3.146, 5.868, 20.007], [6.492, 4.675, 24.371], [8.148, 2.922, 21.854], [3.065, 10.138, 14.641], [8.408, 8.262, 21.712], [10.156, 2.485, 15.167], [9.971, 5.504, 20.658], [6.646, 7.135, 21.96], [8.252, 8.506, 23.899], [8.234, 4.242, 20.343], [1.242, 5.785, 24.091], [9.993, 9.92, 24.384], [1.244, 8.506, 23.898], [1.179, 2.826, 21.81], [10.023, 9.77, 22.265], [9.996, 8.552, 25.861], [2.992, 8.554, 25.854], [8.242, 2.009, 25.476], [2.99, 3.307, 25.846], [4.697, 4.331, 20.125], [6.653, 5.648, 20.484], [9.991, 3.305, 25.852], [4.741, 0.536, 24.088], [9.893, 1.796, 22.226], [5.003, 6.911, 20.123], [4.806, 1.707, 20.067], [3.408, 10.01, 18.328], [4.858, 8.218, 21.804], [2.853, 0.247, 20.266], [4.744, 5.789, 24.083], [2.884, 4.549, 18.134], [6.489, 3.306, 25.842], [2.965, 9.588, 22.22], [2.99, 9.922, 24.38], [6.43, 0.482, 20.386], [2.997, 6.112, 25.9], [6.407, 4.43, 22.194], [8.244, 0.532, 24.092], [9.975, 4.375, 22.308], [10.082, 7.112, 22.043], [3.121, 7.046, 21.75], [2.991, 0.866, 25.902], [8.399, 6.823, 20.149], [1.24, 0.534, 24.093], [4.739, 3.262, 23.888], [6.491, 9.923, 24.38], [9.369, 4.413, 17.774], [6.493, 6.112, 25.899], [6.708, 9.667, 22.042], [8.248, 3.257, 23.89], [8.244, 5.785, 24.088], [4.177, 2.977, 18.521], [4.599, 3.039, 21.785], [4.74, 2.012, 25.472], [4.745, 7.258, 25.478], [9.992, 6.11, 25.904], [9.993, 4.672, 24.376], [6.153, 2.973, 17.825], [1.244, 7.257, 25.482], [1.576, 9.277, 16.634], [6.494, 8.554, 25.852], [2.909, 4.299, 22.141], [4.743, 8.511, 23.896], [6.489, 0.866, 25.9], [1.402, 8.121, 21.756], [0.521, 2.691, 18.164], [1.159, 6.533, 20.119], [5.602, 4.354, 13.978], [5.873, 2.132, 14.947], [1.914, 1.616, 16.266], [10.096, 0.506, 17.428], [6.216, 1.289, 16.513], [6.572, 7.99, 15.081], [9.439, 0.896, 15.748], [2.542, 1.933, 19.016], [10.455, 8.722, 18.251], [0.073, 0.012, 14.424], [6.702, 5.564, 18.34], [0.751, 3.895, 20.162], [1.275, 8.379, 14.527], [3.594, 7.85, 13.58], [7.251, 4.779, 15.558], [8.756, 8.365, 13.639], [5.222, 8.479, 18.132], [8.373, 1.308, 20.482], [0.652, 1.031, 20.351], [2.999, 0.134, 16.582], [3.986, 4.756, 15.551], [5.042, 10.032, 16.162], [1.512, 6.412, 15.892], [3.111, 6.01, 16.637], [7.585, 4.273, 17.284], [8.022, 2.087, 16.637], [4.782, 9.598, 20.36], [4.788, 8.788, 14.529], [4.092, 0.438, 11.812], [1.549, 1.79, 13.961], [1.54, 9.166, 20.075], [6.381, 1.908, 21.955], [4.181, 7.54, 16.099], [4.39, 5.797, 9.35]]}, "structure_after_r2SCAN": {"cell_angstrom": [10.5, 10.5, 31.0], "elements": "O O O Si O O Si O O Si Si Si O O Si Si O Si O Si O Si Si Si O O Si O Si O O O Si Si O O Si O O Si O O Si O O O O O O O O O O Si O Si Si O O Si O O O O O O O O Si O O O O O O O Hf Hf Hf Hf Hf Hf O Hf O Hf O O O O Hf O Hf O O O Hf O O Hf O O O O O O Hf Hf O O O O Hf Hf O O O O O O O O O O Hf O O O O O Hf Hf Hf Hf O Hf O Hf O O O O O Hf La O La O O O Nb O Nb O La O O O La O O O La O O Nb O O O Nb Nb O O Nb O La O O O O", "tags": "100100001000001110111101111100100010100001000010111100110001100001110101211222212111111212221122221122111111212121212111212221212211222212121221111111111111111111111111111111111111", "positions_angstrom": [[4.341, 1.709, 16.786], [1.394, 6.51, 7.351], [8.62, 4.161, 5.094], [0.758, 6.469, 10.917], [8.257, 10.079, 8.633], [5.277, 7.773, 5.566], [3.845, 8.242, 6.133], [9.301, 0.424, 6.532], [6.363, 10.181, 10.538], [4.896, 7.31, 8.844], [1.675, 0.043, 8.719], [8.517, 4.153, 8.222], [9.757, 8.275, 7.265], [2.667, 0.768, 7.682], [7.958, 10.174, 10.209], [7.954, 8.735, 15.03], [4.007, 2.136, 9.771], [6.628, 7.547, 6.419], [4.674, 7.85, 10.39], [3.106, 1.396, 10.876], [6.3, 1.787, 12.051], [8.977, 7.823, 12.108], [4.367, 3.67, 6.136], [5.65, 0.259, 11.904], [2.278, 2.4, 11.777], [10.412, 5.069, 11.189], [8.779, 5.023, 11.074], [0.118, 7.503, 12.073], [2.022, 5.938, 5.968], [6.277, 7.185, 7.986], [8.46, 1.145, 10.737], [3.202, 4.806, 6.002], [3.911, 0.792, 6.672], [8.727, 9.536, 7.183], [8.045, 3.656, 11.624], [3.847, 7.892, 7.737], [9.756, 0.574, 20.797], [3.892, 2.138, 5.714], [4.679, 3.568, 7.726], [0.535, 7.675, 8.072], [0.061, 2.708, 6.262], [9.092, 8.388, 16.12], [7.195, 4.681, 5.764], [7.486, 8.92, 6.352], [1.434, 8.998, 8.315], [0.747, 5.16, 5.252], [4.722, 5.507, 12.026], [3.81, 9.864, 5.891], [0.172, 7.06, 9.527], [7.7, 10.387, 15.203], [8.668, 8.944, 10.989], [6.529, 2.608, 9.53], [7.202, 4.192, 7.302], [10.064, 4.243, 5.913], [8.246, 6.382, 11.804], [4.015, 6.322, 10.862], [5.148, 2.332, 8.654], [7.341, 6.294, 5.703], [0.371, 0.977, 8.518], [7.346, 2.325, 10.924], [2.163, 0.226, 10.224], [2.702, 7.331, 5.379], [9.688, 4.899, 7.365], [8.979, 2.593, 8.338], [5.714, 4.137, 5.286], [2.344, 6.376, 11.038], [9.079, 9.649, 19.899], [8.316, 5.019, 9.54], [9.943, 1.676, 7.387], [3.267, 6.965, 18.117], [5.21, 1.019, 7.668], [5.884, 9.745, 13.114], [10.006, 0.968, 25.624], [2.929, 1.87, 21.504], [6.518, 0.112, 18.12], [1.256, 3.361, 23.608], [3.009, 4.778, 24.09], [1.256, 2.115, 25.196], [8.262, 7.36, 25.2], [3.128, 5.902, 19.834], [6.508, 4.779, 24.089], [8.15, 3.026, 21.576], [3.02, 10.137, 14.458], [8.413, 8.367, 21.454], [10.148, 2.512, 15.058], [9.976, 5.605, 20.384], [6.668, 7.237, 21.695], [8.268, 8.609, 23.617], [8.237, 4.342, 20.06], [1.258, 5.888, 23.809], [10.009, 10.024, 24.102], [1.26, 8.61, 23.616], [1.173, 2.915, 21.531], [10.044, 9.876, 21.992], [10.012, 8.656, 25.579], [3.008, 8.658, 25.572], [8.258, 2.113, 25.194], [3.006, 3.411, 25.565], [4.685, 4.396, 19.846], [6.663, 5.755, 20.219], [10.007, 3.409, 25.57], [4.757, 0.64, 23.806], [9.884, 1.898, 21.978], [4.988, 6.968, 19.907], [4.811, 1.77, 19.8], [3.44, 10.017, 18.112], [4.867, 8.298, 21.538], [2.869, 0.317, 20.008], [4.76, 5.892, 23.801], [2.79, 4.533, 17.865], [6.505, 3.41, 25.56], [2.98, 9.687, 21.941], [3.006, 10.026, 24.099], [6.439, 0.565, 20.125], [3.013, 6.216, 25.618], [6.419, 4.527, 21.912], [8.26, 0.636, 23.81], [9.986, 4.474, 22.023], [10.08, 7.21, 21.777], [3.108, 7.145, 21.501], [3.007, 0.97, 25.621], [8.412, 6.94, 19.868], [1.255, 0.638, 23.811], [4.755, 3.366, 23.606], [6.507, 10.027, 24.098], [9.364, 4.489, 17.562], [6.509, 6.216, 25.617], [6.728, 9.773, 21.789], [8.263, 3.361, 23.608], [8.26, 5.889, 23.806], [4.172, 3.038, 18.262], [4.611, 3.116, 21.506], [4.756, 2.116, 25.19], [4.761, 7.362, 25.196], [10.008, 6.214, 25.622], [10.009, 4.776, 24.094], [6.16, 3.028, 17.624], [1.259, 7.361, 25.201], [1.555, 9.318, 16.469], [6.51, 8.658, 25.57], [2.923, 4.427, 21.837], [4.759, 8.614, 23.614], [6.505, 0.969, 25.619], [1.395, 8.223, 21.497], [0.574, 2.815, 17.857], [1.151, 6.65, 19.85], [5.654, 4.28, 13.806], [5.871, 2.117, 14.748], [1.971, 1.684, 16.03], [10.117, 0.573, 17.274], [6.224, 1.302, 16.341], [6.503, 8.025, 15.077], [9.399, 0.921, 15.623], [2.558, 1.951, 18.722], [10.415, 8.748, 18.085], [-0.011, 0.018, 14.267], [6.685, 5.682, 18.083], [0.788, 4.013, 19.892], [1.235, 8.394, 14.404], [3.516, 7.923, 13.314], [7.298, 4.818, 15.355], [8.673, 8.359, 13.575], [5.237, 8.454, 17.855], [8.38, 1.42, 20.215], [0.669, 1.151, 20.123], [3.004, 0.169, 16.393], [4.05, 4.765, 15.386], [4.983, 10.062, 15.946], [1.474, 6.342, 15.644], [3.072, 5.974, 16.417], [7.585, 4.344, 17.089], [8.013, 2.143, 16.446], [4.831, 9.665, 20.101], [4.698, 8.79, 14.344], [4.075, 0.488, 11.81], [1.442, 1.778, 13.779], [1.529, 9.269, 19.822], [6.389, 2.003, 21.678], [4.071, 7.576, 15.835], [4.35, 5.81, 9.314]]}, "run_times": ["melt and quench of 2 cells with the learned potential PET-MAD, 64 runs (180 atoms): 2,250 to 5,180 s each on 4 vCPUs (AMD EPYC, Intel Xeon).", "r²SCAN relaxation, 128 runs (180 atoms): 137 to 967 s each on 16 vCPUs (AMD EPYC, Intel Xeon).", "HSE06 single point, 4 runs (180 atoms): 591 to 1,078 s each on 16 vCPUs (AMD EPYC, Intel Xeon)."]}